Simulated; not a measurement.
{"formula": "CaAl4S7", "space_group": "Pmn2_1", "property": "point defect", "of": {"defect": "Ca vacancy"}, "method": {"name": "HSE06 supercell at one k-point, with the atoms held where r²SCAN left them after a search in PBEsol, and corrected for its size", "program": "VASP 6.6.1, with our DFT code for the band gap and the permittivities, and pydefect 0.10.1 for the correction"}, "notes": ["Charges from +4 to −2 were calculated, in a supercell of 96 atoms whose images lie 12.5 Å apart. There, at one mean-value k-point, away from Γ, VASP relaxed 47 defect structures with PBEsol, and then, with r²SCAN, the best at each charge that the defect held. A relaxation stops, often at its first step in the second functional, once it is predicted to gain under 4 meV more in the first or 8 meV in the second, and that gain is counted. One that runs out of steps may have up to 50 meV left. The size correction (after Kumagai and Oba) uses a static permittivity of 6.9 to 8.2 by axis.", "VASP then ran HSE06 on six of the defect's structures and on the perfect cell, with the atoms held. Those are the states that were stable in r²SCAN or might become so, and the hybrid hasn't tested any other charge. The valence-band top is the perfect cell's highest level, moved by r²SCAN's step from its k-point to the true top, and the gap of 4.5 eV is HSE06's by our DFT code.", "At a charge of 0 or above, the vacancy's holes can bond the anions around it in many ways. So further starting structures brought those anions together, or moved one towards the empty site. The most promising new structures, if any, were also relaxed in r²SCAN, and count where it finds them clearly lower. A still lower one isn't ruled out.", "Only the nearest neighbours are listed, so longer bonds may be left out.", "The remaining notes are on the crystal's structure and ground state.", "The gap in r²SCAN is typically 20 to 30% too narrow, by our tests."], "caution": "Some of these results are doubtful; see the notes after them.", "structure": {"cell": {"a": 15.119, "b": 6.263, "c": 6.065}, "sites": [["Ca", "2a", 0, 0.0793, 0], ["Al", "4b", 0.1203, 0.6522, 0.2228], ["Al", "4b", 0.2493, 0.8352, 0.7341], ["S", "2a", 0, 0.812, 0.3603], ["S", "4b", 0.1184, 0.7286, 0.8612], ["S", "4b", 0.1191, 0.3064, 0.3114], ["S", "4b", 0.2448, 0.8176, 0.3543]], "relaxed_in": "r²SCAN", "starting_structure": "a guess, made by putting other elements into another crystal's structure, and relaxing or resizing it with learned potentials"}, "values": {"host_band_gap_eV": 4.52, "stable_charges": [2, 0, -1, -2], "transition_levels": [{"charges": "+2/0", "above_valence_band_eV": 1.22, "below_conduction_band_eV": 3.3}, {"charges": "0/-1", "above_valence_band_eV": 1.38, "below_conduction_band_eV": 3.14}, {"charges": "-1/-2", "above_valence_band_eV": 1.52, "below_conduction_band_eV": 3.0}]}, "ground_state": {"method": "r²SCAN", "program": "our DFT code", "energy_above_hull_meV_per_atom": 53, "magnetic_order": "none"}, "notes_on_the_results": {"notes": ["As the Fermi level rises through the gap, the defect's charge goes from +2 to 0, then −1, then −2. (+2/0) lies 1.22 eV above the valence-band top and 3.30 eV below the conduction-band bottom. It takes more than one electron at once (negative U), and there the charge +1 lies 0.62 eV higher. (0/−1) lies 1.38 eV above the valence-band top and 3.14 eV below the conduction-band bottom. (−1/−2) lies 1.52 eV above the valence-band top and 3.00 eV below the conduction-band bottom.", "Counting from the valence-band top, the study from r²SCAN's energies, in the same gap, has (+2/−1) at 1.14 eV; (−1/−2) at 1.67 eV.", "At a charge of −2, its 5 nearest S (at first 2.75 to 2.97 Å away) move by up to 0.4 Å outwards and 0.2 Å inwards. At a charge of −1, with one unpaired electron and 65% of the atoms' spin on one S, its 5 nearest S (at first 2.75 to 2.97 Å away) move by up to 0.3 Å outwards and 0.2 Å inwards. At a charge of 0, one S atom nearby moves 1.5 Å towards the site, and then has 1 S at 2.17 Å and 2 Al at 2.26 to 2.50 Å. At a charge of +2, one S atom nearby moves 2.8 Å, into the empty site, and then has 2 S at 2.09 to 2.13 Å.", "The charge −1 is stable by only 0.07 eV, which is within this method's error, so it may not be stable at all. HSE06 often makes so wide a gap too narrow, by a few tenths of an eV or, in the widest, by over 2 eV, so levels may lie further from one edge or both than is given, and one just inside the true gap may be missed."], "on_the_method": {"known_error": "This sort of defect wasn't checked systematically, but donors' levels deeper than 0.1 eV were 0.3 eV from measured ones on average, and anion vacancies' 0.5 eV."}}, "run_times": {"this_property": ["Our DFT code, r²SCAN single point (24 atoms, 18 k-points): 22 s on 4 vCPUs (AMD EPYC).", "Our DFT code, HSE06 single point with band energies (24 atoms, 12 k-points, bands at 5 k-points): 2.7 min on 16 vCPUs (AMD EPYC).", "Our DFT code, r²SCAN single point with band energies (24 atoms, 36 k-points, bands at 4 k-points): 35 s on 4 vCPUs (AMD EPYC).", "Our DFT code, r²SCAN DFPT Γ-point phonons, permittivity and Born charges with their ground state (24 atoms, 18 k-points, further k-points of its own for the field's response): 76 s on 16 vCPUs (AMD EPYC).", "pydefect, finite-size charge corrections, 51 runs: 2 to 4 s each on 4 vCPUs, summing to 2.2 min.", "Its runs, timed or not, include those on the perfect crystal, and the semilocal search for the defect's structures."]}}